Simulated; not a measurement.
{"formula": "K3Nb2AsSe11", "space_group": "Cc", "property": "relaxed structure and ground state", "method": {"name": "AM05", "program": "VASP 6.6.1", "in_general": "The crystal is relaxed with density functional theory in VASP, a plane-wave PAW code, using AM05, a GGA functional, with spin. DFT starts from a learned potential's guess (PET-MAD or PET-OMat) where that lies near the starting structure, and from the starting structure too where the guess goes far. A few collinear magnetic orders are tried wherever a moment survives, and the relaxation keeps the starting symmetry unless such an order lowers it. All this is at 0 K, for perfectly ordered crystals, without zero-point energy, spin–orbit coupling, a Hubbard U or long-range dispersion forces. VASP gives the energies, forces and stresses, and our own optimiser moves the atoms and the cell, with the stress corrected for the finite cutoff."}, "values": {"volume_Å3_per_atom": 28.75, "density_g_per_cm3": 4.24, "formation_energy_eV_per_atom": -0.723, "band_gap_eV": 1.14, "least_direct_gap_eV": 1.22, "magnetic_order": "none"}, "structure": {"cell": {"a": 14.97, "b": 13.352, "c": 9.881, "beta": 98.2}, "sites": [["K", "4a", 0, 0.0706, 0], ["K", "4a", 0.1196, 0.4167, 0.7619], ["K", "4a", 0.2472, 0.0699, 0.6525], ["Nb", "4a", 0.2017, 0.2271, 0.2692], ["Nb", "4a", 0.3847, 0.3014, 0.0825], ["As", "4a", 0.4674, 0.168, 0.8096], ["Se", "4a", 0.0368, 0.1658, 0.6664], ["Se", "4a", 0.0901, 0.3083, 0.0793], ["Se", "4a", 0.1174, 0.3412, 0.4285], ["Se", "4a", 0.1328, 0.0772, 0.3282], ["Se", "4a", 0.2108, 0.2081, 0.0088], ["Se", "4a", 0.2975, 0.466, 0.0266], ["Se", "4a", 0.3046, 0.4033, 0.2521], ["Se", "4a", 0.3284, 0.2516, 0.4768], ["Se", "4a", 0.3706, 0.1655, 0.2831], ["Se", "4a", 0.4008, 0.3291, 0.825], ["Se", "4a", 0.3902, 0.1105, 0.0014]], "relaxed_in": "AM05", "starting_structure": "a measured one from the Crystallography Open Database", "before_relaxation": {"space_group": "Cc", "cell": {"a": 14.944, "b": 12.916, "c": 9.945, "beta": 100.48}, "sites": [["K", "4a", 0, 0.0692, 0], ["K", "4a", 0.1208, 0.4221, 0.7505], ["K", "4a", 0.2489, 0.078, 0.6702], ["Nb", "4a", 0.2021, 0.2239, 0.2709], ["Nb", "4a", 0.3884, 0.2899, 0.0876], ["As", "4a", 0.4673, 0.15, 0.8173], ["Se", "4a", 0.0402, 0.171, 0.6713], ["Se", "4a", 0.091, 0.3084, 0.0701], ["Se", "4a", 0.1225, 0.3463, 0.427], ["Se", "4a", 0.1291, 0.0753, 0.3299], ["Se", "4a", 0.2063, 0.2005, 0.0109], ["Se", "4a", 0.3021, 0.4624, 0.0239], ["Se", "4a", 0.3104, 0.4042, 0.2477], ["Se", "4a", 0.3349, 0.2446, 0.4818], ["Se", "4a", 0.3718, 0.1534, 0.2936], ["Se", "4a", 0.3966, 0.3143, 0.8261], ["Se", "4a", 0.4023, 0.0913, 0.0114]]}}, "measured": ["Measured at an unlisted temperature: a = 14.944 Å, b = 12.916 Å, c = 9.945 Å and β = 100.48° (Do and Kanatzidis, Journal of Alloys and Compounds 381, 41, 2004; COD 1536467). The relaxed volume is 3.6% larger. In the measured cell, the relaxed fractional coordinates put every atom within 0.30 Å of its measured place. One K atom's nearest As in the measured crystal lies at 3.86 Å, and in the relaxed one those two lie 4.12 Å apart. Either the calculation or the measurement may be at fault, since published coordinates are often much less sure than the cell."], "notes_on_the_results": {"notes": ["Relaxed K₃Nb₂AsSe₁₁: space group Cc, 34 atoms in the primitive cell, 28.75 Å³ per atom, 4.24 g/cm³", "Neighbours: K1 has 11 Se at 3.38 to 3.96 Å [1 more Se at 4.42 Å]. K2 has 11 Se at 3.44 to 4.09 Å [1 more Se at 4.33 Å]. K3 has 9 Se at 3.26 to 4.08 Å and 1 As at 3.68 Å [1 more Se at 4.36 Å]. Nb1 and Nb2 have 7 Se at 2.35 to 2.88 Å [distorted NbSe₇ pentagonal bipyramid]. As has 3 Se (2 at 2.38 and 1 at 2.48 Å) and 1 K at 3.68 Å. Se1 and Se4 have 1 Nb at 2.35 to 2.36 Å and 4 K at 3.26 to 3.65 Å. Se2 and Se6 have 1 Se at 2.37 to 2.43 Å, 1 Nb at 2.57 to 2.58 Å (Se–Se–Nb 63°) and 3 K (2 at 3.38 to 3.54 and 1 at 4.09 Å). Se3 has 1 As at 2.38 Å, 1 Nb at 2.64 Å (As–Se–Nb 100°) and 2 K at 3.44 and 3.63 Å. Se5 has 1 Se at 2.43 Å, 2 Nb at 2.61 and 2.88 Å and 4 K at 3.64 to 4.08 Å. Se7 has 1 Se at 2.37 Å, 2 Nb at 2.58 and 2.83 Å and 2 K at 3.55 and 3.68 Å. Se8 has 1 Se at 2.39 Å, 1 Nb at 2.61 Å (Se–Se–Nb 64°) and 2 K at 3.31 and 3.48 Å. Se9 has 2 Se at 2.39 and 2.93 Å, 2 Nb at 2.64 and 2.72 Å and 2 K at 3.78 and 3.92 Å. Se10 has 1 As at 2.38 Å, 1 Nb at 2.62 Å (As–Se–Nb 92°) and 2 K at 3.85 and 3.96 Å. Se11 has 1 As at 2.48 Å, 1 Nb at 2.68 Å, 2 Se at 2.93 and 3.00 Å and 3 K (1 at 3.68, 1 at 3.83 and 1 at 4.00 Å). The shortest Nb–Nb distance is 3.65 Å.", "Formation energy: −0.723 eV per atom, from bcc K (space group Im-3m), bcc Nb (space group Im-3m), grey As (space group R-3m) and trigonal Se (space group P3_121).", "Magnetism: no moments survive from a start with parallel spins.", "Band gap (AM05): 1.14 eV, indirect, from a point near k = (0, 0.53, 0) to a point near k = (0.92, 0.07, −0.52). The least direct gap is 1.22 eV, at a point near k = (0.75, 0.01, −0.54). Here k is in the reciprocal axes of the conventional cell."]}, "run_times": {"this_calculation": ["The learned potential PET-MAD, first guess at the structure, which DFT may not use (34 atoms): 11 s on 4 vCPUs (AMD EPYC).", "VASP, AM05 single point, 2 runs (34 atoms): 3.8 min (9 k-points, spin-polarised, light settings) and 5.7 min (24 k-points) on 32 vCPUs (AMD EPYC).", "The learned potential PET-OMat, finite-difference Hessian to precondition DFT's relaxation (34 atoms): 16 s on 4 vCPUs (AMD EPYC).", "VASP, AM05 relaxation (34 atoms, 9 k-points, 6 steps): 15 min on 32 vCPUs (AMD EPYC).", "VASP, AM05 single point with band energies (34 atoms, 12 k-points, bands at 144 k-points): 37 min on 32 vCPUs (AMD EPYC).", "Together these used 33 vCPU-hours."]}}